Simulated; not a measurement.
{"material": "amorphous SiO₂/largely crystalline HfO₂ with an oxide layer of 50% Lu and 50% Pa", "family": "dipole layers between amorphous silica and largely crystalline hafnia", "design": {"dopant": "Lu", "codopant": "Pa", "share": 50}, "added_cations_1e14_per_cm2": {"Lu": 3.63, "Pa": 3.63}, "method": "Learned potentials made this structure. NEP89 quenched the two films, and PET-MAD relaxed them, and then, with every mass set to 25 u, melted the middle of the stack at 5000 K, held it at 3200 K for 4.5 ps, cooled it to 1400 K in 9 ps and then to 100 K, and relaxed it. r²SCAN at 500 eV (PAW, Γ point, dipole correction) then relaxed it for up to 12 steps, towards 0.12 eV/Å. Atoms tagged 0 stayed where the potentials put them, and those tagged 2 moved as one body. The undoped stacks' and crystalline oxides' values were calculated beforehand in the DFT code, with the same PAW files. A threshold shift is the vacuum step of a blank, which is the same stack with a layer of HfO₂, less this stack's.", "check_against_measurements": "This method missed its check: for six elements, differences between mean shifts were 0.32 V off, where 0.25 was allowed and predicting no change gives 0.44. That supports a large change's direction, and not its size. The other quantities are unchecked. No measured shift was compared for Lu. No measured shift was compared for Pa.", "limits": "There is no silicon channel, gate metal or fixed charge, and the layer was put at the interface by hand. The potentials have no explicit long-range electrostatics. PET-MAD's energies favour large dipoles more than r²SCAN's do, so it probably exaggerates differences between layers. The slab's free faces can set its gap. The melt's height is fixed by an assumed volume for each oxide, which the added thickness mostly repeats.", "note": "This is one small glass. Its step scatters from glass to glass by 0.6 to 1.2 V, depending on the layer, so only the mean of many is a prediction. A state's shares are as the DFT code divides it among the atoms, and another division would give other shares.", "zero_of_the_shifts": "The blank only adds HfO₂ to HfO₂, which should shift nothing, yet its vacuum step lies 0.26 ± 0.05 V from that of the stack with no layer, for an unknown cause. So the zero of these shifts is unsure by about that much, and those from the blank were mostly more negative than the measured ones.", "threshold_shift_of_all_cells_V": {"mean": 0.011, "standard_error": 0.061, "cells": 128, "mean_from_the_stack_with_no_layer": 0.276}, "r2SCAN": {"vacuum_step_hafnia_less_silica_eV": -2.433, "slab_gap_eV": 3.044, "highest_filled_state_shares": {"O": 0.94, "Si": 0.03, "Hf": 0.0, "Lu": 0.03, "Pa": 0.0}, "lowest_empty_state_shares": {"O": 0.11, "Si": 0.0, "Hf": 0.02, "Lu": 0.0, "Pa": 0.87}, "threshold_shift_V": 1.045, "largest_force_left_eV_per_angstrom": 0.054, "dopants": {"Lu": {"effective_coordination_number": 4.76, "oxygen_bond_angstrom": 2.183, "share_of_its_oxygens_on_Si": 0.44, "share_of_its_oxygens_on_Hf": 0.44}, "Pa": {"effective_coordination_number": 5.34, "oxygen_bond_angstrom": 2.168, "share_of_its_oxygens_on_Si": 0.26, "share_of_its_oxygens_on_Hf": 0.47}}, "Si_O_Si_bridges": 43, "oxygens_on_one_Si": 11, "O_O_bonds": 0}, "structure_from_the_learned_potentials": {"cell_angstrom": [10.5, 10.5, 29.0], "elements": "O O O Si O O Si Si O O O O O O Si O O Si Si O O O Si O O Si Si Si Si O O O Si Si O O O O O O O O O Si O Si O O O O O O Si Si Si O Si O Si O Si O O Si O Si Si O O O O O O O Hf O O O Hf O O O Hf O O O O Hf Hf Hf O Hf Hf Hf O Hf Hf O Hf O Hf Hf O O O Hf Hf O O O O O Hf O O O Hf O O O Hf Hf O Hf O Hf Hf O O O O O O O O O Hf O O O O O O O Lu O Pa O O O O O Pa O O Pa Lu O O Lu O O O O Lu O O Pa", "tags": "001010111011001110000110000011110101011110001100110011000111111100001100212122211211121222112121112111212212211112122212222121111112221122221212111111111111111111111111", "positions_angstrom": [[1.993, 1.491, 8.674], [4.124, 2.274, 7.277], [4.959, 7.814, 12.638], [9.264, 4.665, 5.753], [6.96, 9.074, 11.506], [5.684, 2.677, 5.246], [4.681, 9.933, 9.334], [3.68, 3.572, 11.067], [8.872, 8.788, 9.655], [8.797, 4.752, 7.307], [3.471, 1.042, 15.012], [1.11, 5.775, 9.542], [2.145, 7.383, 7.737], [10.11, 0.345, 8.429], [6.502, 4.867, 10.715], [1.456, 6.767, 12.142], [3.59, 3.454, 9.48], [0.971, 0.713, 7.666], [4.201, 2.12, 5.671], [4.209, 0.537, 5.309], [8.827, 8.846, 5.762], [3.411, 2.147, 11.822], [8.699, 10.264, 9.037], [0.707, 1.694, 6.384], [6.186, 9.282, 5.742], [2.077, 8.446, 6.504], [9.853, 7.606, 6.072], [4.667, 9.713, 6.13], [3.638, 0.514, 11.683], [2.39, 9.369, 15.126], [9.734, 2.275, 11.791], [6.703, 4.597, 9.118], [0.854, 7.152, 8.702], [9.227, 3.61, 11.068], [7.365, 2.613, 7.376], [5.183, 4.123, 11.28], [4.688, 10.034, 7.718], [3.354, 10.411, 10.191], [7.751, 4.236, 11.609], [0.767, 8.231, 9.901], [5.898, 2.696, 15.454], [10.065, 7.369, 7.698], [2.804, 2.816, 5.098], [7.881, 3.848, 8.294], [5.832, 0.459, 9.792], [2.206, 0.278, 14.315], [1.689, 9.894, 7.109], [1.978, 3.761, 7.375], [10.374, 4.674, 11.489], [6.405, 6.453, 10.955], [3.549, 8.567, 5.829], [7.71, 10.076, 7.766], [5.68, 7.808, 14.168], [1.23, 5.51, 11.167], [2.926, 2.761, 8.244], [8.186, 3.61, 5.08], [1.425, 3.113, 5.99], [4.98, 8.418, 9.92], [6.648, 0.214, 11.228], [6.608, 5.29, 16.556], [5.851, 7.943, 11.215], [5.16, 0.691, 17.184], [2.617, 10.27, 12.767], [9.922, 8.418, 10.828], [9.304, 6.249, 5.336], [7.235, 2.443, 5.754], [7.643, 9.903, 6.155], [7.726, 0.898, 5.463], [8.947, 3.409, 9.473], [2.537, 4.581, 11.541], [0.268, 4.088, 5.419], [0.856, 7.983, 5.521], [8.318, 4.862, 23.868], [9.346, 8.344, 20.328], [1.774, 3.11, 23.492], [9.35, 6.064, 19.355], [8.316, 1.363, 23.864], [0.303, 10.111, 22.107], [9.689, 8.36, 22.393], [1.432, 8.492, 19.828], [7.853, 0.515, 16.458], [0.301, 3.112, 22.105], [5.081, 5.158, 17.877], [3.946, 4.986, 20.16], [9.698, 1.242, 20.234], [3.026, 10.118, 21.909], [4.139, 8.531, 20.269], [1.775, 10.111, 23.494], [1.775, 6.609, 23.488], [7.026, 6.61, 23.496], [9.357, 9.502, 18.036], [3.305, 2.992, 19.712], [4.441, 8.362, 22.39], [5.395, 9.847, 18.956], [3.069, 8.363, 23.86], [8.537, 10.213, 19.742], [7.637, 6.94, 20.05], [6.784, 5.527, 19.065], [7.022, 3.11, 23.493], [8.141, 0.592, 10.315], [0.096, 2.616, 18.876], [10.3, 7.706, 18.584], [0.626, 1.362, 23.92], [3.43, 9.689, 18.049], [3.069, 4.86, 23.858], [9.689, 1.361, 22.393], [7.91, 9.031, 16.266], [5.878, 8.364, 23.921], [5.551, 3.11, 22.102], [0.197, 1.942, 17.07], [8.231, 3.48, 16.296], [0.757, 0.98, 14.242], [8.479, 5.096, 17.603], [3.027, 6.612, 21.904], [6.937, 6.797, 14.175], [5.553, 6.612, 22.106], [4.436, 1.36, 22.393], [0.628, 4.863, 23.918], [9.039, 5.004, 14.281], [8.277, 10.111, 21.909], [7.024, 10.111, 23.492], [9.687, 4.861, 22.393], [8.319, 8.361, 23.866], [4.332, 9.637, 16.105], [0.628, 8.358, 23.919], [2.918, 6.869, 19.666], [2.548, 10.151, 19.835], [5.985, 8.833, 17.326], [4.237, 1.046, 20.187], [1.773, 1.424, 19.532], [10.378, 4.784, 16.833], [8.275, 6.611, 21.91], [0.303, 6.61, 22.099], [5.877, 4.861, 23.917], [8.753, 3.425, 18.747], [3.709, 4.64, 16.5], [4.44, 4.86, 22.388], [5.875, 1.36, 23.919], [3.022, 3.106, 21.905], [3.068, 1.362, 23.868], [1.652, 3.885, 19.067], [8.273, 3.114, 21.908], [1.467, 6.658, 18.196], [5.555, 10.112, 22.1], [1.806, 5.623, 16.344], [5.12, 0.16, 12.115], [6.761, 2.056, 17.28], [6.129, 9.242, 14.851], [10.29, 9.654, 11.849], [8.707, 2.147, 14.299], [4.124, 6.836, 18.174], [8.791, 7.219, 17.119], [9.235, 0.563, 13.0], [1.142, 6.884, 14.805], [4.929, 3.186, 18.451], [10.286, 3.112, 15.336], [9.676, 7.037, 13.779], [1.72, 3.811, 14.945], [7.272, 1.043, 12.51], [2.607, 7.788, 13.577], [8.993, 8.969, 14.601], [5.103, 4.568, 13.899], [4.292, 7.608, 15.042], [9.347, 7.258, 11.754], [3.842, 3.209, 14.965], [6.87, 8.736, 19.855], [6.926, 0.737, 19.172], [7.005, 4.462, 14.411]]}, "structure_after_r2SCAN": {"cell_angstrom": [10.5, 10.5, 29.0], "elements": "O O O Si O O Si Si O O O O O O Si O O Si Si O O O Si O O Si Si Si Si O O O Si Si O O O O O O O O O Si O Si O O O O O O Si Si Si O Si O Si O Si O O Si O Si Si O O O O O O O Hf O O O Hf O O O Hf O O O O Hf Hf Hf O Hf Hf Hf O Hf Hf O Hf O Hf Hf O O O Hf Hf O O O O O Hf O O O Hf O O O Hf Hf O Hf O Hf Hf O O O O O O O O O Hf O O O O O O O Lu O Pa O O O O O Pa O O Pa Lu O O Lu O O O O Lu O O Pa", "tags": "001010111011001110000110000011110101011110001100110011000111111100001100212122211211121222112121112111212212211112122212222121111112221122221212111111111111111111111111", "positions_angstrom": [[1.993, 1.491, 8.674], [4.124, 2.274, 7.277], [4.914, 7.952, 12.586], [9.264, 4.665, 5.753], [6.947, 9.084, 11.494], [5.684, 2.677, 5.246], [4.705, 9.944, 9.318], [3.72, 3.629, 11.018], [8.873, 8.799, 9.656], [8.797, 4.752, 7.307], [3.516, 1.416, 14.839], [1.128, 5.797, 9.565], [2.145, 7.383, 7.737], [10.11, 0.345, 8.429], [6.536, 4.877, 10.698], [1.546, 6.863, 12.123], [3.589, 3.518, 9.445], [0.971, 0.713, 7.666], [4.201, 2.12, 5.671], [4.209, 0.537, 5.309], [8.827, 8.846, 5.762], [3.407, 2.221, 11.772], [8.702, 10.27, 9.029], [0.707, 1.694, 6.384], [6.186, 9.282, 5.742], [2.077, 8.446, 6.504], [9.853, 7.606, 6.072], [4.667, 9.713, 6.13], [3.671, 0.605, 11.636], [2.406, 9.74, 15.124], [9.852, 2.272, 11.577], [6.718, 4.63, 9.106], [0.854, 7.152, 8.702], [9.312, 3.676, 11.015], [7.365, 2.613, 7.376], [5.266, 4.044, 11.243], [4.688, 10.034, 7.718], [3.386, 10.435, 10.181], [7.829, 4.307, 11.587], [0.776, 8.262, 9.878], [5.948, 3.093, 15.223], [10.065, 7.369, 7.698], [2.804, 2.816, 5.098], [7.881, 3.848, 8.294], [5.862, 0.46, 9.785], [2.241, 0.598, 14.243], [1.689, 9.894, 7.109], [1.978, 3.761, 7.375], [10.47, 4.69, 11.522], [6.368, 6.448, 11.002], [3.549, 8.567, 5.829], [7.71, 10.076, 7.766], [5.662, 8.096, 14.096], [1.298, 5.579, 11.19], [2.926, 2.761, 8.244], [8.186, 3.61, 5.08], [1.425, 3.113, 5.99], [4.989, 8.416, 9.877], [6.665, 0.228, 11.23], [6.699, 5.547, 16.394], [5.838, 7.962, 11.183], [5.222, 1.099, 16.994], [2.614, 10.433, 12.734], [9.939, 8.431, 10.812], [9.304, 6.249, 5.336], [7.235, 2.443, 5.754], [7.643, 9.903, 6.155], [7.726, 0.898, 5.463], [8.974, 3.455, 9.447], [2.635, 4.676, 11.546], [0.268, 4.088, 5.419], [0.856, 7.983, 5.521], [8.396, 5.362, 23.647], [9.442, 8.846, 20.111], [1.851, 3.609, 23.271], [9.432, 6.572, 19.13], [8.393, 1.863, 23.642], [0.38, 10.61, 21.886], [9.766, 8.859, 22.172], [1.504, 8.994, 19.608], [7.854, 0.923, 16.207], [0.378, 3.611, 21.884], [5.158, 5.6, 17.69], [4.046, 5.467, 19.947], [9.78, 1.725, 20.011], [3.103, 10.617, 21.688], [4.213, 9.014, 20.06], [1.852, 10.61, 23.273], [1.852, 7.109, 23.267], [7.103, 7.11, 23.275], [9.347, 9.954, 17.81], [3.41, 3.466, 19.496], [4.518, 8.862, 22.169], [5.472, 10.32, 18.791], [3.146, 8.862, 23.639], [8.608, 10.703, 19.529], [7.724, 7.433, 19.823], [6.853, 6.039, 18.853], [7.099, 3.609, 23.272], [8.165, 0.586, 10.333], [0.207, 3.12, 18.656], [10.374, 8.202, 18.358], [0.703, 1.861, 23.699], [3.491, 10.142, 17.883], [3.146, 5.359, 23.637], [9.766, 1.86, 22.172], [7.91, 9.445, 16.113], [5.955, 8.864, 23.699], [5.628, 3.609, 21.881], [0.228, 2.313, 16.922], [8.336, 3.789, 16.13], [0.81, 1.33, 14.142], [8.593, 5.501, 17.406], [3.105, 7.112, 21.683], [6.962, 7.135, 14.152], [5.631, 7.112, 21.885], [4.513, 1.859, 22.172], [0.705, 5.363, 23.697], [9.115, 5.396, 14.263], [8.354, 10.61, 21.688], [7.101, 10.61, 23.271], [9.764, 5.36, 22.172], [8.396, 8.86, 23.645], [4.353, 10.019, 15.968], [0.705, 8.857, 23.698], [2.992, 7.362, 19.436], [2.607, 10.648, 19.638], [6.057, 9.244, 17.199], [4.329, 1.518, 19.974], [1.853, 1.942, 19.398], [10.49, 5.092, 16.703], [8.353, 7.11, 21.689], [0.38, 7.11, 21.877], [5.954, 5.36, 23.696], [8.879, 3.958, 18.648], [3.822, 5.024, 16.288], [4.517, 5.36, 22.167], [5.952, 1.86, 23.698], [3.099, 3.606, 21.684], [3.145, 1.862, 23.647], [1.834, 4.358, 18.718], [8.35, 3.614, 21.687], [1.517, 7.114, 18.024], [5.632, 10.611, 21.879], [1.891, 5.986, 16.234], [5.14, 0.259, 12.111], [6.79, 2.477, 17.049], [6.105, 9.562, 14.706], [10.301, 9.611, 11.914], [8.881, 2.615, 13.972], [4.163, 7.277, 17.93], [8.874, 7.637, 16.886], [9.308, 0.74, 12.906], [1.146, 7.301, 14.753], [5.038, 3.626, 18.254], [10.367, 3.454, 15.14], [9.708, 7.414, 13.738], [1.779, 4.222, 14.766], [7.332, 1.04, 12.516], [2.609, 8.11, 13.461], [8.991, 9.406, 14.431], [5.2, 4.999, 13.7], [4.272, 7.951, 14.978], [9.382, 7.227, 11.694], [3.89, 3.635, 14.707], [6.953, 9.234, 19.708], [7.006, 1.211, 18.936], [7.096, 4.809, 14.225]]}, "run_times": ["melt and quench of 2 cells with the learned potential PET-MAD, 64 runs (168 atoms): 2,762 to 5,632 s each on 4 vCPUs (AMD EPYC, Intel Xeon).", "r²SCAN relaxation, 128 runs (168 atoms): 359 to 2,607 s each on 16 vCPUs (AMD EPYC, Intel Xeon).", "HSE06 single point, 4 runs (168 atoms): 468 to 1,078 s each on 16 vCPUs (AMD EPYC, Intel Xeon)."]}